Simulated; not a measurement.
{"formula": "BaMnAgAs2", "space_group": "I-4m2", "property": "optical response and colour of a metal", "method": {"name": "r²SCAN", "program": "dft", "known_error": "In our tests on 21 metals, its reflectance near 633 nm missed the measured one by 4 percentage points in the median, but by 19 to 28 in copper, TiN and AuAl₂, and in an earlier test by 38 in VN."}, "notes": ["The spectrum is that of independent particles, without local fields or spin–orbit coupling. The free electrons' damping isn't calculated, but taken as 0.1 eV. The transitions between bands are smeared by 0.1 eV, and their lifetimes, which would smooth peaks and dips, are left out.", "A reflectance is a flat surface's at normal incidence, and the colour is that of its mirror reflection in daylight. They and ε are means over polarisations. The film is free-standing and has that mean ε, and the sunlight is AM1.5G. The sphere is far smaller than the wavelength, and a value for a range is a mean over photon energy.", "r²SCAN puts the filled d bands of Ag too high, so any transitions from them begin too low, in a true metal by some tenths of an eV. These are the figures of the magnetic order that is given, and can change much with that order. The plasma energy and colour can be far off if the moments are false.", "The lowest plasmon is taken as the first energy at which ε₁ rises through zero with an ε₂ under 2, or under 5 if that zero is sharp. The strongest peak of energy loss can lie far higher. Over 8 eV ε₁ often grazes zero, so the plasmon can be many eV wide, and another zero could have counted. Its energy hasn't been tested against measurement.", "The remaining notes are on the crystal's structure and ground state.", "r²SCAN can give a metal moments that are too large, or that the real one lacks, and can choose the wrong order."], "values": {"unscreened_plasma_energy_of_free_electrons_eV": 2.96, "least_unscreened_plasma_energy_over_polarisations_eV": 2.46, "polarisation_of_plasmon_and_onset": "across c", "lowest_plasmon_eV": 12.55, "interband_onset_eV": null, "reflectance_percent": {"450 nm": 34, "550 nm": 34, "633 nm": 29, "650 nm": 28}, "permittivity_at_633_nm": {"ε1": 7.4, "ε2": 5.4}, "interband_ε2": {"0.5 eV": 15, "0.75 eV": 16, "1 eV": 11, "1.25 eV": 6.2, "1.5 eV": 5.1, "2 eV": 5.5, "3 eV": 10, "5 eV": 7.3}, "colour_CIELAB": {"L*": 64, "a*": -4, "b*": -3, "C*": 5}, "sunlight_absorbed_by_an_opaque_piece_percent": 64, "daylight_through_a_10_nm_film_percent": 49, "width_of_hyperbolic_range_eV": 0.0, "absorption_of_a_small_sphere_in_water_um2_per_um3": {"400 to 700 nm": 11, "700 to 1350 nm": 10}, "mean_interband_ε2_from_800_to_2500_nm": 11}, "structure": {"cell": {"a": 4.28, "c": 13.004}, "sites": [["Ba", "2a", 0, 0, 0], ["Mn", "2c", 0, 0.5, 0.25], ["Ag", "2d", 0, 0.5, 0.75], ["As", "4e", 0, 0, 0.3655]], "relaxed_in": "r²SCAN", "starting_structure": "a calculated one from the Open Quantum Materials Database"}, "ground_state": {"method": "r²SCAN", "program": "dft", "energy_above_hull_meV_per_atom": 60, "magnetic_order": "ferromagnetic"}, "notes_on_the_results": {"notes": ["The free electrons' plasma energy is 2.96 eV (3.2 across c and 2.5 along c). The plasmon is given for light polarised across c, where the crystal conducts best. That polarisation's ε₁ first rises through zero at 1.08 eV, but with an ε₂ of 4.7 that is too damped to count as a plasmon. With such a loss a zero counts only if its width is under a fifth of its energy, and this one's width is 0.55 eV. The lowest zero that is sharp, or has little loss, is the plasmon at 12.55 eV.", "Up to 8 eV, the mean ε₂ of the transitions between bands has a local peak of 11 at 4.1 eV. For light polarised across c, the ε₂ of the transitions between bands is already over 1 at 0.3 eV, the lowest energy that is looked at, so no onset is given. A clear window, in which it stays under 1 just above the plasmon, is looked for only where the plasmon lies under 5 eV.", "At 633 nm, depending on the polarisation, it reflects 26% across c and 35% along c, a contrast of 9 points.", "Between 0.5 and 5 eV, a small sphere of it in water absorbs with its most prominent peak at 0.99 eV, where its cross-section for each volume is 14 μm² per μm³ and ε is −2.1 + 5.2i for the polarisation that absorbs most. By 5 eV that cross-section has risen further, to 55. The sphere's plasmon needs ε₁ near −3.5 and a small ε₂.", "From 0.41 eV to 0.84 eV, ε₁ is negative for one polarisation and positive for another, and that is the widest of several such stretches. But to count as hyperbolic it has to be larger in size than ε₂ in both, and no such range is 0.05 eV wide. Within that stretch it comes nearest at 0.54 eV, where ε is −24 + 15i across c and 12 + 33i along c."]}, "run_times": {"this_property": ["r²SCAN single point with independent-particle optics (5 atoms, 800 k-points, 400-point k-mesh for the optics, 84 bands, k·p interpolation between the k-points, spin-polarised): 2.1 min on 4 vCPUs (AMD EPYC)."]}}